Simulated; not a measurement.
{"formula": "FeSO4", "space_group": "Pnma", "property": "relaxed structure and ground state", "method": {"name": "PBEsol", "program": "dft", "in_general": "The crystal is relaxed with density functional theory in a plane-wave PAW code, using PBEsol, a GGA functional, with spin. DFT starts from a learned potential's guess (PET-MAD or PET-OMat) where that lies near the starting structure, and from the starting structure too where the guess goes far. A few collinear magnetic orders are tried wherever a moment survives, and the relaxation keeps the starting symmetry unless such an order lowers it. All this is at 0 K, for perfectly ordered crystals, without zero-point energy, spin–orbit coupling, a Hubbard U or long-range dispersion forces."}, "values": {"volume_Å3_per_atom": 11.67, "density_g_per_cm3": 3.6, "formation_energy_eV_per_atom": -1.267, "band_gap_eV": 0.11, "least_direct_gap_eV": 0.11, "magnetic_order": "antiferromagnetic", "net_spin_moment_μB_per_formula_unit": 0.0, "largest_atomic_spin_moment_μB": 3.27}, "structure": {"cell": {"a": 8.69, "b": 6.693, "c": 4.815}, "sites": [["Fe", "4a", 0, 0, 0], ["S", "4c", 0.1767, 0.25, 0.4741], ["O", "4c", 0.1193, 0.25, 0.7665], ["O", "4c", 0.3506, 0.25, 0.4657], ["O", "8d", 0.1242, 0.0661, 0.3334]], "relaxed_in": "PBEsol", "starting_structure": "a measured one from the Crystallography Open Database", "before_relaxation": {"space_group": "Pnma", "cell": {"a": 8.704, "b": 6.801, "c": 4.787}, "sites": [["Fe", "4a", 0, 0, 0], ["S", "4c", 0.1782, 0.25, 0.4766], ["O", "4c", 0.1222, 0.25, 0.7681], ["O", "4c", 0.3496, 0.25, 0.4686], ["O", "8d", 0.1259, 0.0708, 0.3377]]}}, "measured": ["Measured at an unlisted temperature: a = 8.704 Å, b = 6.801 Å and c = 4.787 Å (Weil, Acta Crystallographica E, 2007; COD 2216658). The relaxed volume is 1.2% smaller. In the measured cell, the relaxed fractional coordinates put every atom within 0.05 Å of its measured place."], "notes_on_the_results": {"notes": ["Relaxed FeSO₄: space group Pnma, 24 atoms in the primitive cell, 11.67 Å³ per atom, 3.60 g/cm³", "Neighbours: Fe has 6 O (2 at 1.98, 2 at 2.12 and 2 at 2.27 Å) [FeO₆ octahedron, uneven bonds, angles 75 to 105°]. S has 4 O (2 at 1.48, 1 at 1.49 and 1 at 1.51 Å). O1 has 1 S at 1.49 Å and 2 Fe at 2.27 Å. O2 has 1 S at 1.51 Å and 2 Fe at 2.12 Å. O3 has 1 S at 1.48 Å and 1 Fe at 1.98 Å (S–O–Fe 136°). The shortest Fe–Fe distance is 3.35 Å.", "Formation energy: −1.267 eV per atom, from hcp Fe (space group P6_3/mmc, antiferromagnetic in PBEsol, unlike the real metal; PBEsol puts this form 37 meV per atom lower than bcc Fe), orthorhombic S₈ (space group Fddd) and O₂ molecules.", "Magnetism: antiferromagnetic, with no net moment. Spins are parallel out to 3.35 Å, and opposed in all of the Fe–Fe pairs at 4.81 Å and in half at 4.97 Å. The spins form (001) layers 2.4 Å apart, two up and two down. The moments within atomic spheres, whose radii are about 0.4 of each atom's shortest bond and so grow with it, are Fe ±3.27, O1 ±0.04, O2 ±0.06, O3 ±0.04 μB.", "This is the lowest state found from 16 collinear starts. On the structure relaxed from parallel spins, rougher runs with fewer k-points give the states these energies in meV per Fe, by the share of Fe–Fe pairs that are opposed: this order (none at 3.35 Å, all at 4.81 Å and half at 4.97 Å), −14.5; none at 3.35 Å, none at 4.81 Å and all at 4.97 Å, −11.5; none at 3.35 Å, none at 4.81 Å and half at 4.97 Å, −5.8; half at 3.35 Å, all at 4.81 Å and half at 4.97 Å, −3.0; parallel, 0; all at 3.35 Å, none at 4.81 Å and none at 4.97 Å, +5.0. With the full k-points, and relaxed only where that promised a gain, this state lies 14.5 meV per Fe below parallel spins. Relaxing this order promised next to no gain, so its structure is the one to which the parallel start relaxed. The list leaves out further states, from +1.3 up.", "Band gap (PBEsol): 0.11 eV, direct. That is in the zone of the magnetic cell, which is twice as large as the crystal's primitive cell and folds its bands."]}, "run_times": {"this_calculation": ["PBEsol single point, 7 runs (24 atoms): from 12 s (72 k-points, light settings) to 25 s (90 k-points, spin-polarised, light settings) on 4 vCPUs (AMD EPYC), summing to 2.1 min.", "PBEsol single point, 17 runs (spin-polarised): from 7 s (24 atoms, 72 k-points, light settings) to 65 s (48 atoms, 160 k-points) on 16 vCPUs, summing to 6.2 min.", "PBEsol relaxation, 2 runs (24 atoms, spin-polarised): 11 s (144 k-points, 2 steps) and 22 s (72 k-points, 7 steps) on 16 vCPUs (AMD EPYC).", "PBEsol single point with band energies, 2 runs (48 atoms, 160 k-points, spin-polarised): 72 s (bands at 34 k-points) and 97 s (bands at 79 k-points) on 16 vCPUs (AMD EPYC).", "Together these used 2.7 vCPU-hours."]}}